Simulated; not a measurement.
{"formula": "Fe8N", "space_group": "I4/mmm", "property": "phonon-limited electrical resistivity", "method": {"name": "Harmonic phonons and their coupling to each spin's electrons by linear response in PBEsol, without spin–orbit coupling, and then the Boltzmann equation with the spins held in the ground state's order, whose result our own script scales to the converged plasma energies", "program": "dft", "known_error": "It leaves out magnons and disorder of the spins, and in our tests it gave 0.24 to 0.79 times the measured resistivities of seven magnets that are ordered at 300 K, and Fe's current a polarisation of 21%, against 77% measured in a film (arXiv:2412.20531)."}, "notes": ["The mesh of phonons stands for a supercell 12 Å wide.", "The resistivity that is given without an axis is the inverse of the conductivity's mean over directions, any mean free path is a mean too, and each plasma energy a root mean square.", "Magnons and disorder of the spins are left out. They add to the resistivity and mix the two spins' currents, the more so the nearer the ordering temperature is, which isn't calculated here.", "A magnet's phonons are interpolated plainly, with no correction from the mesh for the Fermi surface, which can put λ a fifth or more off.", "These numbers are for spins that are held in order, which can itself make directions differ. If the real crystal orders only below 300 K, or not at all, then at 300 K its current isn't polarised, and any disordered moments may scatter more than the phonons do.", "It's in PBEsol since the DFT code's linear response in r²SCAN doesn't take magnets.", "The remaining notes are on the crystal's structure and ground state.", "r²SCAN can give a metal moments that are too large, or that the real one lacks, and can choose the wrong order."], "caution": "Some of these results are doubtful; see the notes after them.", "values": {"resistivity_300K_microohm_cm": 30, "resistivity_by_axis_300K_microohm_cm": {"a": 34, "c": 25}, "current_weighted_mean_free_path_300K_nm": 5.2, "currents_spin_polarisation_towards_the_majority_percent": 48, "largest_size_of_that_polarisation_along_any_direction_percent": 55, "carriers_by_spin": {"majority": {"plasma_energy_eV": 2.7, "states_at_fermi_level_per_eV_per_atom": 0.29, "electron_phonon_coupling_lambda": 0.3, "transport_electron_phonon_coupling": 0.29}, "minority": {"plasma_energy_eV": 2.3, "states_at_fermi_level_per_eV_per_atom": 0.36, "electron_phonon_coupling_lambda": 0.58, "transport_electron_phonon_coupling": 0.56}}}, "measured": ["Measured on Fe16N2 (α''-martensite, bct, I4/mmm): resistivity 30 μΩ cm (film)."], "structure": {"cell": {"a": 5.72, "c": 6.173}, "sites": [["Fe", "4d", 0, 0.5, 0.25], ["Fe", "4e", 0, 0, 0.2985], ["Fe", "8h", 0.2409, 0.2409, 0], ["N", "2a", 0, 0, 0]], "relaxed_in": "r²SCAN", "starting_structure": "a calculated one from the Materials Project"}, "ground_state": {"method": "r²SCAN", "program": "dft", "energy_above_hull_meV_per_atom": 0, "magnetic_order": "ferromagnetic"}, "notes_on_the_results": {"notes": ["The values aren't for the structure given, but for the one to which it relaxes again in PBEsol, where its volume is 5.7% smaller and its cell's proportions change by 2%. The moments within its atoms' spheres are 18% below the ground state's, and its net moment is 18.15 μB per formula unit, against the ground state's 21.08.", "The current is shared between the spins by Ziman's formula, as if only phonons scattered, and no collision flipped a spin. Its polarisation is then +48% in the mean over directions, and runs from +43% to +55% with the direction.", "Any mean free path isn't scaled to the converged plasma energies, and its convergence wasn't checked. With an eighth of the points on the mesh for the Fermi surface, the resistivity differs by up to 3%. For any spin that carries much of the current, the full mesh's density of states is within 3% of the converged one. The phonons' own mesh wasn't refined. At q = (0.5, 0, 0.5) in the reciprocal axes of the cell that is given, where a distortion would double the primitive cell, the phonons are merely interpolated, so an instability there could be missed."]}, "run_times": {"this_property": ["PBEsol single point, 2 runs (9 atoms, spin-polarised): 6 s (5×5×5 k-mesh) and 19 s (10×10×10 k-mesh) on 4 vCPUs (AMD EPYC).", "PBEsol relaxation (9 atoms, 384 k-points, spin-polarised, 8 steps): 22 s on 4 vCPUs (AMD EPYC).", "PBEsol DFPT electron–phonon coupling with its ground state and Boltzmann resistivity (9 atoms, 432 k-points, 16-point q-mesh, 8,192-point fine k- and q-mesh, spin-polarised): 72 min on 60 vCPUs (Intel Xeon).", "Together these used 72 vCPU-hours."]}}